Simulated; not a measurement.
{"formula": "RuPdAl2", "space_group": "P4/mmm", "property": "relaxed structure and formation energy", "method": {"name": "r²SCAN", "program": "dft", "known_error": "On alloys and other crystals with few anions or none in our tests, it missed measured formation enthalpies by 0.05 eV per atom and volumes by 1.5% on average. Its competing phases and elements may have used any of our builds. Put on one zero, their energies agreed within 0.13 meV per atom in nine of ten, but about one magnetic run in fifty ended in another state."}, "notes": ["A learned potential took the relaxation's first steps, and DFT finished it. No distortion of lower symmetry was looked for, except any that an order of spins or orbitals brings, so the crystal may be unstable against one.", "The hull is built from a list of measured and predicted phases of these elements, in the same method. Most of those were relaxed by a learned potential and then loosely by DFT, which in a few left the potential's cell as it was.", "In our tests the cohesive energies of 22 transition metals missed by 0.4 eV per atom on average, and a compound carries its elements' errors in proportion.", "The states at the Fermi level are averaged over about 0.1 eV.", "The formation energy is relative to hcp Ru, fcc Pd (ferromagnetic in r²SCAN, unlike the real metal; the moments lower that metal by about 10 meV per Pd atom) and fcc Al."], "values": {"formation_energy_eV_per_atom": -0.898, "energy_above_hull_meV_per_atom": 0, "cohesive_energy_eV_per_atom": 5.29, "band_gap_eV": 0.0, "states_at_fermi_level_per_eV_per_atom": 0.18, "unenhanced_sommerfeld_coefficient_mJ_per_K2_per_mol_of_atoms": 0.43, "density_g_per_cm3": 8.02, "volume_Å3_per_atom": 13.54, "magnetic_order": "none", "dimensions_of_bonding": 3, "is_polar": false, "nearest_neighbours_Å": {"Pd–Al": 2.6, "Ru–Al": 2.6}, "neighbours": {"Ru": "8 Al at 2.60 Å, 4 Pd at 2.97 Å and 2 Ru at 3.07 Å", "Pd": "8 Al at 2.60 Å, 4 Ru at 2.97 Å and 2 Pd at 3.07 Å", "Al": "4 Ru at 2.60 Å, 4 Pd at 2.60 Å and 4 Al at 2.97 Å"}, "lowest_mixture_of_other_formulas": [{"formula": "Ru2PdAl3", "space_group": "Cmmm", "share_of_atoms": 0.75, "formation_energy_eV_per_atom": -0.881, "structure_is_by_analogy": true}, {"formula": "PdAl", "space_group": "P2_13", "share_of_atoms": 0.25, "formation_energy_eV_per_atom": -0.926, "structure_is_from": "the Materials Project"}], "energy_above_that_mixture_meV_per_atom": -6}, "structure": {"cell": {"a": 4.198, "c": 3.073}, "sites": [["Ru", "1a", 0, 0, 0], ["Pd", "1c", 0.5, 0.5, 0], ["Al", "2e", 0, 0.5, 0.5]], "relaxed_in": "r²SCAN", "before_relaxation": {"source": "a calculated one from the Alexandria database", "space_group": "P4/mmm", "cell": {"a": 4.235, "c": 3.092}, "sites": [["Ru", "1a", 0, 0, 0], ["Pd", "1c", 0.5, 0.5, 0], ["Al", "2e", 0, 0.5, 0.5]]}}, "notes_on_the_results": {"notes": ["Another structure of this formula, one from Alexandria in space group P4/mmm too, lies 5 meV per atom below the crystal, which counts as a tie, and has nearly the same volume.", "The relaxed crystal is itself among the listed phases, one from Alexandria.", "No lower state came from starting with parallel spins."]}, "run_times": {"relaxation_and_ground_state": ["The learned potential PET-MAD, first guess at the structure, which DFT may not use (4 atoms): 14 s on 4 vCPUs (AMD EPYC).", "r²SCAN single point, 4 runs (4 atoms): from 6 s (588 k-points, light settings) to 8 s (588 k-points, spin-polarised, light settings) on 4 vCPUs (Intel Xeon), summing to 28 s.", "r²SCAN relaxation (4 atoms, 686 k-points, 7 steps): 11 s on 4 vCPUs (Intel Xeon).", "r²SCAN relaxation (4 atoms, 3,630 k-points, 4 steps): 5 s on 16 vCPUs (AMD EPYC).", "r²SCAN single point with band energies (4 atoms, 784 k-points, bands at 354 k-points): 11 s on 4 vCPUs (Intel Xeon).", "Together these used 5.6 vCPU-minutes."]}}